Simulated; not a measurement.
{"formula": "Ti4ZnAl4", "space_group": "I4/mmm", "property": "orbital make-up of the electronic states", "method": {"name": "r²SCAN, with Löwdin's projections of the states", "program": "our DFT code", "known_error": "In our tests on 61 crystals, our DFT code and VASP agreed within 0.05 eV on a centre and 1 point on a share nine times in ten, but another choice of orbitals often changes a share by 10 to 60% of itself, and typically moves a centre by 0.1 eV, or by 0.3 for an early metal's d and 0.7 for a metal's p."}, "notes": ["Our DFT code projects the states on free atoms' orbitals, made orthogonal by Löwdin's method, and our own script averages over energy, so counts and shares are approximate.", "A shell's centre is the mean energy of the middle 80% of its filled states, over all its element's atoms, and its marks are the means around their 10% and 90% points. Its count includes its share of the bonds, so a formally empty shell has one too.", "In our tests against measurement (in arXiv:1505.05245 and arXiv:2007.11150), r²SCAN put the d states of Zn and Cd 1.6 to 3.2 eV too high.", "Energies are from the Fermi level, and states are counted down to −17 eV. A shell may have gaps between its marks, so its centre is a mean and needn't be a level. Weight in a distant band can pull a mark far out, and the centre too.", "Densities of states are of both spins, and are converged to about 5%, except beside narrow peaks and in dips. Those at the Fermi level are averaged over about 0.1 eV, so beside a steep edge they take in its tail.", "The rest of the states lies in shells that aren't named, such as most elements' outer s, or in no orbital, as between the atoms. Most metals' empty p shells aren't projected on, so their neighbours' counts and shares take in part of that weight."], "caution": "The crystal's structure or ground state is in some doubt; see the notes after the results.", "structure": {"cell": {"a": 8.671, "c": 3.8}, "sites": [["Ti", "8i", 0.325, 0, 0], ["Zn", "2a", 0, 0, 0], ["Al", "8h", 0.3323, 0.3323, 0]], "relaxed_in": "r²SCAN", "starting_structure": "a calculated one from the Alexandria database"}, "values": {"filled_shells": {"Ti 3d": {"electrons_per_atom": 3.0, "centre_eV": -1.37, "lower_mark_eV": -3.7, "upper_mark_eV": -0.3}, "Zn 3d": {"electrons_per_atom": 9.9, "centre_eV": -7.6, "lower_mark_eV": -7.8, "upper_mark_eV": -7.3}, "Al 3p": {"electrons_per_atom": 2.5, "centre_eV": -3.3, "lower_mark_eV": -7.1, "upper_mark_eV": -0.9}}, "states_at_the_fermi_level_per_eV_per_atom": 0.71, "mean_states_per_eV_per_atom_in_ranges_from_the_fermi_level": {"−1.5 to 0 eV": 0.79, "−0.3 to 0 eV": 0.7, "0 to 0.3 eV": 0.77, "0 to 1.5 eV": 0.69}, "shares_at_the_fermi_level_percent": {"Ti 3d": 74, "Al 3p": 19, "the rest": 7}, "states_at_the_fermi_level_per_eV_per_atom_of_its_element": {"Ti 3d": 1.19, "Zn 3d": 0.024, "Al 3p": 0.3}}, "ground_state": {"method": "r²SCAN", "program": "our DFT code", "energy_above_hull_meV_per_atom": 64, "magnetic_order": "antiferromagnetic", "kind_of_order_is_decided_in_this_method": false}, "notes_on_the_results": {"notes": ["Within 1.5 eV of the Fermi level the density of states, per eV and atom and averaged over about 0.1 eV, is highest (1.11) at −1.30 eV. It stays above half of that from −1.88 to +0.58 eV, which reaches beyond those 1.5 eV. Within 1.5 eV of the Fermi level it is lowest (0.38) at +0.80 eV.", "The remaining notes are on the crystal's structure and ground state.", "The magnetic order is undecided, since the lowest states are too close to rank with confidence. DFT often gives a metal weak moments that the real one lacks, so this one's may not be real."]}, "run_times": {"this_property": ["Our DFT code, r²SCAN single point with density of states (18 atoms, 144 k-points, 1,088-point k-mesh for the density of states, spin-polarised): 33 s on 16 vCPUs (AMD EPYC)."]}}